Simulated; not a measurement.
{"material": "amorphous SiO₂/largely crystalline HfO₂ with an oxide layer of 75% Ca and 25% Li", "family": "dipole layers between amorphous silica and largely crystalline hafnia", "design": {"dopant": "Ca", "codopant": "Li", "share": 25}, "added_cations_1e14_per_cm2": {"Ca": 5.44, "Li": 1.81}, "method": "Learned potentials made this structure. NEP89 quenched the two films, and PET-MAD relaxed them, and then, with every mass set to 25 u, melted the middle of the stack at 5000 K, held it at 3200 K for 4.5 ps, cooled it to 1400 K in 9 ps and then to 100 K, and relaxed it. r²SCAN at 500 eV (PAW, Γ point, dipole correction) then relaxed it for up to 12 steps, towards 0.12 eV/Å. Atoms tagged 0 stayed where the potentials put them, and those tagged 2 moved as one body. The undoped stacks' and crystalline oxides' values were calculated beforehand in the DFT code, with the same PAW files. A threshold shift is the vacuum step of a blank, which is the same stack with a layer of HfO₂, less this stack's.", "check_against_measurements": "This method missed its check: for six elements, differences between mean shifts were 0.32 V off, where 0.25 was allowed and predicting no change gives 0.44. That supports a large change's direction, and not its size. The other quantities are unchecked. No measured shift was compared for Ca. No measured shift was compared for Li.", "limits": "There is no silicon channel, gate metal or fixed charge, and the layer was put at the interface by hand. The potentials have no explicit long-range electrostatics. PET-MAD's energies favour large dipoles more than r²SCAN's do, so it probably exaggerates differences between layers. The slab's free faces can set its gap. The melt's height is fixed by an assumed volume for each oxide, which the added thickness mostly repeats.", "note": "This is one small glass. Its step scatters from glass to glass by 0.6 to 1.2 V, depending on the layer, so only the mean of many is a prediction. A state's shares are as the DFT code divides it among the atoms, and another division would give other shares.", "zero_of_the_shifts": "The blank only adds HfO₂ to HfO₂, which should shift nothing, yet its vacuum step lies 0.26 ± 0.05 V from that of the stack with no layer, for an unknown cause. So the zero of these shifts is unsure by about that much, and those from the blank were mostly more negative than the measured ones.", "threshold_shift_of_all_cells_V": {"mean": -0.834, "standard_error": 0.082, "cells": 124, "mean_from_the_stack_with_no_layer": -0.563}, "r2SCAN": {"vacuum_step_hafnia_less_silica_eV": 0.013, "slab_gap_eV": 4.031, "highest_filled_state_shares": {"O": 0.95, "Si": 0.0, "Hf": 0.05, "Li": 0.0, "Ca": 0.0}, "lowest_empty_state_shares": {"O": 0.69, "Si": 0.24, "Hf": 0.01, "Li": 0.01, "Ca": 0.05}, "threshold_shift_V": -1.838, "largest_force_left_eV_per_angstrom": 0.115, "dopants": {"Ca": {"effective_coordination_number": 4.67, "oxygen_bond_angstrom": 2.316, "share_of_its_oxygens_on_Si": 0.41, "share_of_its_oxygens_on_Hf": 0.64}, "Li": {"effective_coordination_number": 2.78, "oxygen_bond_angstrom": 1.984, "share_of_its_oxygens_on_Si": 1.0, "share_of_its_oxygens_on_Hf": 0.5}}, "Si_O_Si_bridges": 44, "oxygens_on_one_Si": 9, "O_O_bonds": 0}, "structure_from_the_learned_potentials": {"cell_angstrom": [10.5, 10.5, 27.0], "elements": "O Si O O O O O O Si Si O O O Si O O O Si O O Si O O O Si Si O Si Si Si Si O O O O O O Si Si O Si O Si O O O O O Si Si O O O Si O O O Si O O Si O Si O O Si Si O O O O O Hf O O O Hf O O O O O O O O O Hf O Hf O O O O O O O Hf O O O O O Hf O Hf O O O Hf O Hf Hf Hf O O O Hf O Hf Hf O O O Hf Hf O Hf O Hf O O Hf O O O Hf O Hf Hf Hf O Hf O O O O O O Li Ca Ca Ca O Li O Ca O Ca Ca", "tags": "110000110001111101010001101100011000100010010101110001001001010101101000212111222211222212122122111221111212222212121111211221222122111112122111111111111111111", "positions_angstrom": [[8.283, 5.653, 14.1], [0.652, 1.276, 9.154], [7.84, 9.416, 5.51], [8.157, 5.403, 7.3], [1.144, 0.239, 5.757], [3.814, 4.537, 5.498], [6.538, 9.161, 10.478], [7.102, 0.896, 9.264], [5.002, 1.686, 6.033], [2.759, 5.348, 6.46], [5.724, 2.92, 5.287], [6.383, 1.328, 11.684], [4.647, 0.242, 9.673], [4.745, 1.189, 11.085], [6.787, 3.56, 13.161], [3.52, 1.971, 11.772], [7.448, 3.324, 8.808], [7.854, 4.773, 12.813], [1.737, 1.59, 7.879], [9.583, 10.374, 11.883], [8.158, 5.497, 5.672], [0.932, 2.723, 5.559], [3.029, 6.828, 5.879], [9.432, 4.882, 9.651], [0.412, 9.64, 11.186], [9.995, 9.21, 8.563], [10.092, 8.688, 10.088], [10.235, 4.005, 10.8], [6.322, 9.556, 6.076], [4.019, 7.942, 6.495], [8.679, 4.283, 8.35], [5.222, 5.654, 9.85], [1.365, 8.96, 12.251], [1.177, 5.092, 6.359], [6.14, 9.698, 7.694], [0.122, 8.522, 5.514], [9.107, 4.022, 12.041], [4.744, 5.787, 8.357], [5.435, 4.437, 5.741], [9.903, 0.354, 8.612], [5.394, 5.983, 11.457], [5.652, 0.36, 5.416], [0.051, 3.935, 6.137], [4.319, 5.062, 12.155], [9.838, 3.474, 7.532], [5.152, 2.656, 10.024], [8.956, 8.503, 7.55], [1.264, 0.291, 10.323], [9.559, 0.397, 13.48], [6.251, 2.275, 8.905], [4.578, 7.365, 7.931], [5.369, 8.294, 5.663], [9.338, 4.465, 5.183], [5.644, 8.998, 11.897], [8.583, 6.984, 5.272], [2.973, 9.179, 6.404], [0.074, 2.565, 9.988], [1.333, 9.26, 6.361], [5.412, 1.902, 7.578], [1.114, 4.475, 11.421], [9.041, 8.372, 5.928], [4.54, 10.179, 12.026], [1.845, 1.586, 6.26], [6.962, 5.773, 11.842], [5.596, 4.886, 7.304], [6.796, 1.92, 13.138], [6.064, 10.121, 9.224], [3.397, 1.702, 5.85], [0.368, 1.259, 13.71], [3.217, 5.222, 8.043], [0.969, 8.95, 7.918], [6.674, 5.241, 5.043], [6.605, 7.488, 21.531], [2.599, 5.46, 14.423], [0.061, 5.749, 21.904], [1.527, 2.183, 18.12], [8.508, 9.426, 16.288], [2.843, 2.337, 14.565], [2.503, 9.246, 21.952], [5.308, 9.237, 21.901], [2.822, 3.99, 20.128], [0.102, 4.001, 19.941], [4.169, 7.304, 16.245], [9.63, 3.876, 16.162], [2.504, 5.74, 21.945], [8.078, 0.491, 20.14], [6.604, 0.488, 21.528], [7.75, 9.242, 21.957], [0.387, 3.951, 17.86], [0.108, 0.492, 19.944], [7.17, 0.548, 16.054], [0.054, 2.253, 21.895], [2.828, 0.49, 20.136], [9.63, 0.662, 16.37], [5.358, 7.482, 19.942], [8.08, 7.495, 20.146], [2.918, 9.152, 16.598], [3.668, 9.235, 14.518], [8.272, 1.434, 13.521], [5.351, 3.987, 19.935], [2.498, 2.244, 21.946], [4.3, 4.05, 16.236], [8.229, 2.26, 16.675], [1.632, 7.559, 16.127], [2.981, 2.16, 16.577], [0.11, 7.506, 19.952], [1.852, 0.385, 16.328], [8.074, 3.996, 20.134], [3.942, 5.739, 20.418], [7.745, 2.242, 21.946], [9.192, 5.745, 20.43], [1.354, 3.994, 21.524], [2.846, 5.682, 16.396], [5.357, 0.484, 19.94], [9.324, 9.255, 18.184], [5.307, 5.733, 21.896], [5.409, 7.393, 17.765], [5.616, 1.445, 14.107], [0.271, 7.445, 17.731], [8.351, 5.509, 16.281], [5.303, 2.24, 21.893], [1.735, 3.869, 16.356], [4.222, 9.081, 18.243], [1.36, 7.495, 21.534], [1.354, 0.494, 21.529], [4.256, 5.706, 18.279], [3.943, 9.241, 20.423], [7.75, 5.738, 21.955], [9.188, 2.246, 20.421], [6.513, 8.722, 16.42], [0.06, 9.253, 21.915], [3.938, 2.241, 20.416], [6.768, 5.908, 17.5], [9.221, 7.437, 16.232], [1.409, 9.146, 18.089], [5.516, 10.065, 14.911], [9.427, 5.641, 18.153], [6.6, 3.989, 21.523], [0.458, 0.486, 17.864], [9.196, 9.245, 20.435], [2.828, 7.493, 20.139], [5.626, 3.98, 17.753], [6.904, 2.411, 18.112], [1.443, 5.777, 17.958], [4.334, 0.409, 16.277], [6.516, 9.007, 13.258], [7.069, 3.866, 16.079], [4.916, 7.529, 11.761], [8.192, 7.982, 13.58], [5.769, 0.512, 17.9], [2.737, 7.427, 13.375], [4.413, 3.756, 14.011], [9.14, 9.547, 14.318], [8.031, 0.471, 10.898], [4.258, 2.381, 18.228], [0.997, 3.561, 14.194], [9.503, 2.303, 18.307], [3.146, 3.849, 10.637], [2.509, 0.492, 13.328]]}, "structure_after_r2SCAN": {"cell_angstrom": [10.5, 10.5, 27.0], "elements": "O Si O O O O O O Si Si O O O Si O O O Si O O Si O O O Si Si O Si Si Si Si O O O O O O Si Si O Si O Si O O O O O Si Si O O O Si O O O Si O O Si O Si O O Si Si O O O O O Hf O O O Hf O O O O O O O O O Hf O Hf O O O O O O O Hf O O O O O Hf O Hf O O O Hf O Hf Hf Hf O O O Hf O Hf Hf O O O Hf Hf O Hf O Hf O O Hf O O O Hf O Hf Hf Hf O Hf O O O O O O Li Ca Ca Ca O Li O Ca O Ca Ca", "tags": "110000110001111101010001101100011000100010010101110001001001010101101000212111222211222212122122111221111212222212121111211221222122111112122111111111111111111", "positions_angstrom": [[8.284, 5.534, 14.077], [0.662, 1.252, 9.162], [7.84, 9.416, 5.51], [8.157, 5.403, 7.3], [1.144, 0.239, 5.757], [3.814, 4.537, 5.498], [6.551, 9.101, 10.446], [7.117, 0.876, 9.246], [5.002, 1.686, 6.033], [2.759, 5.348, 6.46], [5.724, 2.92, 5.287], [6.424, 1.251, 11.684], [4.666, 0.217, 9.669], [4.781, 1.121, 11.106], [6.797, 3.443, 13.15], [3.55, 1.894, 11.786], [7.448, 3.324, 8.808], [7.846, 4.66, 12.796], [1.737, 1.59, 7.879], [9.582, 10.338, 11.86], [8.158, 5.497, 5.672], [0.932, 2.723, 5.559], [3.029, 6.828, 5.879], [9.446, 4.866, 9.648], [0.41, 9.601, 11.18], [9.995, 9.21, 8.563], [10.094, 8.658, 10.068], [10.235, 3.967, 10.794], [6.322, 9.556, 6.076], [4.019, 7.942, 6.495], [8.679, 4.283, 8.35], [5.249, 5.619, 9.831], [1.351, 8.897, 12.235], [1.177, 5.092, 6.359], [6.14, 9.698, 7.694], [0.122, 8.522, 5.514], [9.096, 3.927, 12.006], [4.744, 5.787, 8.357], [5.435, 4.437, 5.741], [9.903, 0.354, 8.612], [5.407, 5.901, 11.452], [5.652, 0.36, 5.416], [0.051, 3.935, 6.137], [4.345, 4.959, 12.136], [9.838, 3.474, 7.532], [5.18, 2.611, 10.05], [8.956, 8.503, 7.55], [1.268, 0.249, 10.312], [9.57, 0.276, 13.487], [6.261, 2.257, 8.912], [4.578, 7.365, 7.931], [5.369, 8.294, 5.663], [9.338, 4.465, 5.183], [5.669, 8.904, 11.874], [8.583, 6.984, 5.272], [2.973, 9.179, 6.404], [0.07, 2.534, 9.976], [1.333, 9.26, 6.361], [5.412, 1.902, 7.578], [1.118, 4.422, 11.411], [9.041, 8.372, 5.928], [4.579, 10.096, 12.005], [1.845, 1.586, 6.26], [6.975, 5.67, 11.82], [5.596, 4.886, 7.304], [6.814, 1.805, 13.163], [6.079, 10.098, 9.231], [3.397, 1.702, 5.85], [0.391, 1.119, 13.711], [3.217, 5.222, 8.043], [0.969, 8.95, 7.918], [6.674, 5.241, 5.043], [6.601, 7.289, 21.491], [2.603, 5.264, 14.411], [0.057, 5.55, 21.865], [1.531, 1.994, 18.09], [8.513, 9.24, 16.251], [2.857, 2.185, 14.554], [2.499, 9.046, 21.912], [5.304, 9.038, 21.861], [2.818, 3.791, 20.088], [0.098, 3.802, 19.901], [4.164, 7.122, 16.203], [9.631, 3.698, 16.115], [2.5, 5.54, 21.906], [8.073, 0.292, 20.1], [6.599, 0.289, 21.488], [7.745, 9.042, 21.918], [0.378, 3.761, 17.828], [0.104, 0.293, 19.904], [7.173, 0.364, 16.019], [0.05, 2.053, 21.855], [2.823, 0.291, 20.097], [9.629, 0.469, 16.332], [5.354, 7.283, 19.903], [8.076, 7.296, 20.107], [2.916, 8.976, 16.576], [3.68, 9.071, 14.483], [8.293, 1.333, 13.569], [5.347, 3.788, 19.895], [2.493, 2.045, 21.907], [4.307, 3.871, 16.209], [8.228, 2.08, 16.632], [1.625, 7.377, 16.057], [2.984, 1.976, 16.56], [0.106, 7.307, 19.912], [1.852, 0.204, 16.296], [8.07, 3.797, 20.095], [3.938, 5.54, 20.378], [7.741, 2.042, 21.906], [9.188, 5.546, 20.391], [1.35, 3.794, 21.485], [2.85, 5.492, 16.393], [5.353, 0.285, 19.9], [9.321, 9.06, 18.137], [5.303, 5.534, 21.857], [5.399, 7.208, 17.728], [5.629, 1.308, 14.108], [0.263, 7.262, 17.687], [8.345, 5.33, 16.263], [5.298, 2.041, 21.854], [1.739, 3.687, 16.348], [4.215, 8.891, 18.2], [1.356, 7.296, 21.495], [1.35, 0.295, 21.489], [4.247, 5.519, 18.232], [3.939, 9.042, 20.383], [7.746, 5.539, 21.916], [9.183, 2.046, 20.381], [6.505, 8.543, 16.381], [0.055, 9.054, 21.876], [3.934, 2.042, 20.377], [6.755, 5.73, 17.463], [9.226, 7.256, 16.176], [1.406, 8.95, 18.042], [5.534, 9.902, 14.9], [9.418, 5.451, 18.107], [6.596, 3.79, 21.483], [0.453, 0.304, 17.83], [9.192, 9.046, 20.395], [2.824, 7.294, 20.1], [5.63, 3.799, 17.721], [6.911, 2.229, 18.068], [1.432, 5.606, 17.923], [4.338, 0.225, 16.249], [6.56, 8.893, 13.217], [7.068, 3.69, 16.042], [4.939, 7.444, 11.726], [8.216, 7.819, 13.558], [5.776, 0.33, 17.876], [2.598, 7.294, 13.496], [4.41, 3.616, 13.995], [9.158, 9.393, 14.266], [8.06, 0.484, 10.884], [4.269, 2.19, 18.184], [1.007, 3.411, 14.206], [9.508, 2.11, 18.258], [3.15, 3.763, 10.664], [2.545, 0.366, 13.327]]}, "run_times": ["melt and quench of 2 cells with the learned potential PET-MAD, 64 runs (159 atoms): 1,928 to 5,851 s each on 4 vCPUs (AMD EPYC, Intel Xeon).", "r²SCAN relaxation, 124 runs (159 atoms): 124 to 1,254 s each on 16 vCPUs (AMD EPYC, Intel Xeon).", "HSE06 single point, 4 runs (159 atoms): 362 to 1,818 s each on 16 vCPUs (AMD EPYC, Intel Xeon)."]}